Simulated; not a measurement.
{"formula": "YCoRhSi2", "space_group": "I-4m2", "property": "orbital make-up of the electronic states", "method": {"name": "r²SCAN, with Löwdin's projections of the states", "program": "our DFT code", "known_error": "In our tests on 61 crystals, our DFT code and VASP agreed within 0.05 eV on a centre and 1 point on a share nine times in ten, but another choice of orbitals often changes a share by 10 to 60% of itself, and typically moves a centre by 0.1 eV, or by 0.3 for an early metal's d and 0.7 for a metal's p."}, "notes": ["Our DFT code projects the states on free atoms' orbitals, made orthogonal by Löwdin's method, and our own script averages over energy, so counts and shares are approximate.", "A shell's centre is the mean energy of the middle 80% of its filled states, over all its element's atoms, and its marks are the means around their 10% and 90% points. Its count includes its share of the bonds, so a formally empty shell has one too.", "Energies are from the Fermi level, and states are counted down to −12 eV, or −17 for Y 4d and Si 3p. A shell may have gaps between its marks, so its centre is a mean and needn't be a level. Weight in a distant band can pull a mark far out, and the centre too.", "Densities of states are of both spins, and are converged to about 5%, except beside narrow peaks and in dips. Those at the Fermi level are averaged over about 0.1 eV, so beside a steep edge they take in its tail.", "The rest of the states lies in shells that aren't named, such as most elements' outer s, or in no orbital, as between the atoms. Most metals' empty p shells aren't projected on, so their neighbours' counts and shares take in part of that weight.", "The d shell of Y is wide enough to take in part of the neighbours' states, so its weight in the filled states and at the Fermi level can be too high.", "The remaining notes are on the crystal's structure and ground state.", "r²SCAN puts the magnetic metals Cr, Fe and Co too low in energy beside many of their compounds, so one that has been made can seem unstable, most of all where that element is among its competing phases."], "structure": {"cell": {"a": 3.947, "c": 9.887}, "sites": [["Y", "2a", 0, 0, 0], ["Co", "2c", 0, 0.5, 0.25], ["Rh", "2d", 0, 0.5, 0.75], ["Si", "4e", 0, 0, 0.3749]], "relaxed_in": "r²SCAN", "starting_structure": "a calculated one from the Open Quantum Materials Database"}, "values": {"filled_shells": {"Y 4d": {"electrons_per_atom": 2.2, "centre_eV": -2.99, "lower_mark_eV": -8.2, "upper_mark_eV": -0.5}, "Co 3d": {"electrons_per_atom": 8.0, "centre_eV": -1.95, "lower_mark_eV": -3.7, "upper_mark_eV": -0.9}, "Rh 4d": {"electrons_per_atom": 8.4, "centre_eV": -3.71, "lower_mark_eV": -5.8, "upper_mark_eV": -1.6}, "Si 3p": {"electrons_per_atom": 2.9, "centre_eV": -3.9, "lower_mark_eV": -6.6, "upper_mark_eV": -1.4}}, "states_at_the_fermi_level_per_eV_per_atom": 0.45, "mean_states_per_eV_per_atom_in_ranges_from_the_fermi_level": {"−1.5 to 0 eV": 0.69, "−0.3 to 0 eV": 0.36, "0 to 0.3 eV": 0.49, "0 to 1.5 eV": 0.52}, "shares_at_the_fermi_level_percent": {"Co 3d": 30, "Y 4d": 27, "Si 3p": 19, "Rh 4d": 15, "the rest": 9}, "states_at_the_fermi_level_per_eV_per_atom_of_its_element": {"Y 4d": 0.6, "Co 3d": 0.68, "Rh 4d": 0.33, "Si 3p": 0.21}}, "ground_state": {"method": "r²SCAN", "program": "our DFT code", "energy_above_hull_meV_per_atom": 21, "magnetic_order": "none"}, "notes_on_the_results": {"notes": ["Within 1.5 eV of the Fermi level the density of states, per eV and atom and averaged over about 0.1 eV, is highest (1.64) at −1.45 eV. It stays above half of that from −1.68 to −1.07 eV, which reaches beyond those 1.5 eV. Within 1.5 eV of the Fermi level it is lowest (0.30) at the upper end of that range."]}, "run_times": {"this_property": ["Our DFT code, r²SCAN single point with density of states (5 atoms, 10×10×10 k-mesh, 18×18×18 k-mesh for the density of states): 50 s on 4 vCPUs (AMD EPYC)."]}}